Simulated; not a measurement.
{"formula": "AuV2O6", "space_group": "P-1", "property": "effective masses", "method": {"name": "r²SCAN+U without spin–orbit coupling or phonons, as the bare bands' conductivity masses, averaged over each edge's carriers at 300 K", "program": "The DFT code and BoltzTraP2 26.3.1"}, "notes": ["A carrier's mass is the harmonic mean over directions.", "The distance to the next band is the least at one k-point, among the states within 0.1 eV of the edge.", "Spin–orbit coupling on its heavy atoms can change the masses markedly.", "The moments are held in their order, which a real crystal may have lost at 300 K. Another order, even of nearly the same energy, can halve or double a heavy mass.", "These masses can depend strongly on the U, and with the same U two codes differed by a quarter in one of our tests. Real carriers in such a crystal may hop as small polarons, which are left out.", "The remaining notes are on the crystal's structure and ground state.", "r²SCAN+U can choose the wrong magnetic order, or give one to a crystal that really has none."], "caution": "Some of these results are doubtful; see the notes after them.", "values": {"electron_mass_mₑ": 2.9, "electron_masses_by_direction_mₑ": {"at 2° from b": 1.3, "at 7° from [10−1]": 5.1, "at 31° from [101]": 20}, "electron_density_of_states_mass_mₑ": 3.8, "effective_density_of_conduction_states_at_300_K_per_cm3": 1.9e+20, "distance_to_the_next_conduction_band_of_its_spin_eV": 0.62, "hole_mass_mₑ": 15, "hole_masses_by_direction_mₑ": {"at 26° from [11−1]": 7.5, "at 19° from [011]": 27, "at 14° from [1−11]": 36}, "hole_density_of_states_mass_mₑ": 17, "effective_density_of_valence_states_at_300_K_per_cm3": 1.7e+21, "distance_to_the_next_valence_band_of_its_spin_eV": 1.48}, "structure": {"cell": {"a": 3.641, "b": 5.15, "c": 6.761, "alpha": 79.6, "beta": 87.22, "gamma": 79.11}, "sites": [["Au", "1a", 0, 0, 0], ["V", "2i", 0.2207, 0.5481, 0.6759], ["O", "2i", 0.1342, 0.8537, 0.7367], ["O", "2i", 0.2632, 0.3219, 0.8875], ["O", "2i", 0.2635, 0.4851, 0.3954]], "relaxed_in": "r²SCAN+U (U = 1 eV on V)", "starting_structure": "a guess, made by putting other elements into another crystal's structure, and relaxing or resizing it with learned potentials"}, "ground_state": {"method": "r²SCAN+U", "program": "dft", "energy_above_hull_meV_per_atom": 51, "magnetic_order": "antiferromagnetic"}, "notes_on_the_results": {"notes": ["The gap of these bands, 0.59 eV, is well under HSE06's, 1.59, so their edges may be other states than the real ones, or have other shapes.", "The magnetic cell is twice as large as the crystal's primitive cell. That folds the bands, so the next band can be the same one, brought from another wavevector.", "The remaining notes are on the crystal's structure and ground state.", "The crystal has moments on Au, which has no U, and in our tests on such compounds the gap in r²SCAN+U was typically a third of HSE06's."], "on_the_method": {"known_error": "We have no test on magnets or on bands as narrow as its holes', whose masses depend strongly on the functional and the U, and whose real carriers often hop as small polarons."}}, "run_times": {"this_property": ["r²SCAN+U single point with band energies, 6 runs (18 atoms, 192 k-points, spin-polarised): from 25 s (bands at 1 k-point) to 58 s (bands at 262 k-points) on 16 vCPUs (AMD EPYC), summing to 4.1 min.", "BoltzTraP2, band interpolation and Boltzmann transport (18 atoms, 4 bands, 643 irreducible k-points): 10 s on 4 vCPUs (AMD EPYC).", "Together these used 66 vCPU-minutes."]}}